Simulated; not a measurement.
{"reaction": "ZrMe(OMe)3 → Zr(OMe)3 + Me", "what": "Loss of Me from trimethoxo(methyl)zirconium as a radical, in the gas", "ligands": {"Me": "methyl", "OMe": "methoxo"}, "about": "Each species is calculated as one uncharged molecule in vacuum, in its lowest form found, whatever its form in a real solid, liquid or vapour. Molecules are chosen to fill series, and some have never been made.", "series": ["Loss of Me from MMe(OMe)3 as a radical, in the gas", "Loss of X from Zr(OMe)3X as a radical, in the gas", "Loss of Me from ZrMeZ3 as a radical, in the gas"], "method": {"program": "The DFT code, in Gaussian basis sets, with all electrons and scalar relativity (X2C).", "structures": "Shapes, conformers and spins were searched with the learned potential OrbMol-v2. The lowest few of each spin were then relaxed in PBE0-D3(BJ), which also gave the harmonic vibrations. That used x2c-TZVPPall on C and H, and the energies' basis on other atoms.", "energies": "Single points on those structures, each with a search for lower electronic states, in x2c-TZVPPall (quadruple zeta from K on) with added diffuse functions, and with no counterpoise correction. Open shells are unrestricted, and so is a singlet where that lowers it. Each species has the spin that is lowest in ωB97M-V, which is the main method. ωB97M(2) is a double hybrid. Its second-order term can fail badly for a partly filled d shell, above all in the first row.", "CCSD(T)": "On restricted Hartree–Fock orbitals, in x2c-TZVPPall, plus MP2's change on going to x2c-QZVPPall with added diffuse functions. Hf to Hg instead have cc-pwCVTZ-PP and cc-pwCVQZ-PP, with core potentials. The valence is correlated, with any shells just under it, and the rest is frozen. It isn't extrapolated to a complete basis.", "thermal_terms": "An ideal gas at 1 bar, of rigid rotors with PBE0-D3(BJ)'s unscaled harmonic vibrations. The entropy of modes under about 100 cm⁻¹ is damped by Grimme's formula. Only one conformer counts, so entropies and free energies of floppy molecules are rough. All the methods share these terms, and the spin–orbit shift.", "charges_and_bond_orders": "Intrinsic charges and spin populations come from the DFT code's own form of intrinsic atomic orbitals, and bond orders are Wiberg–Mayer indices in similar orbitals.", "spin_orbit_coupling": "Its shift is that of self-consistent two-component PBE0, in a triple-zeta basis with spin–orbit core potentials on heavy atoms. A light degenerate radical has its first-order lowering instead, and a free F, Cl or Br atom has its hydride's shift plus that lowering (an atom's from the DFT code's built-in PBE atom)."}, "check_against_measurements": "This reaction counts as unchecked, as the check had too few cases like it. On 30 measured transition metals' bond enthalpies (nearly all to F, Cl or methyl, and none of them to Zr or Hf), ωB97M-V is off by a mean of 18 kJ/mol (4.8%), and passes the marks that were set beforehand.", "check_of_the_search": "Of 139 random reactions that were searched again, with 2.5 times the effort and other random starts, 0 of 263 species and 2 of 32 saddles came out over 4 kJ/mol lower. The largest fall in a barrier was 41 kJ/mol (13%). The reaction enthalpies moved by a mean of 0.1 kJ/mol (0.04%). That leaves out 1 whose repeat hadn't ended.", "products_less_reactants": {"enthalpy_at_298_K_kJ_per_mol": {"ωB97M-V": 301.5, "PBE0-D3(BJ)": 289.9, "r²SCAN-D4": 276.3, "ωB97M(2)": 297.7, "CCSD(T)": 296.0}, "agreement": "The 5 values agree on its sign. They span 25 kJ/mol, or 8% of ωB97M-V's.", "its_parts_kJ_per_mol": {"ωB97M-V electronic energy": 310.8, "spin–orbit shift": 0.0, "PBE0-D3(BJ) zero-point energy": -12.8, "heating to 298 K": 3.5}, "PBE0-D3(BJ)_entropy_at_298_K_J_per_mol_K": 159, "ωB97M-V_Gibbs_energy_at_1_bar_kJ_per_mol": {"298 K": 254, "500 K": 220, "700 K": 187}, "D3(BJ)_dispersion's_part_of_PBE0's_value_kJ_per_mol": 7.8}, "the_broken_bond_in_PBE0-D3(BJ)": {"ligand": "Me", "distances_Å": {"Zr–C": 2.242}, "bond_order": 0.84, "relaxed_force_constant_N_per_m": 176, "ligand's_intrinsic_charge_e": -0.42, "ligand's_Bader_charge_e": -0.57, "electronic_energy_to_part_the_unrelaxed_fragments_kJ_per_mol": 351, "their_relaxation_afterwards_kJ_per_mol": {"the rest": -14, "the ligand": -38}}, "ceilings_on_the_rate": {"method": "A rough ceiling, as no path was searched: the equilibrium constant, times the rate at which the two products would rejoin if every collision of hard spheres 5 Å across did so, and at most kT/h. A barrier to rejoining, a change of spin or the need to line up makes the real rate lower, perhaps by powers of ten. It's the forward rate alone, in the high-pressure limit, so a small molecule at a reactor's pressure can be far slower, and a surface far faster. The rates aren't checked against measurements, and an error of 10 kJ/mol changes one 8-fold at 300 °C. The methods share their entropies, whose error can be tenfold too, and isn't in the spread.", "200 °C": {"log10_of_the_rate_per_s": {"ωB97M-V": -14.8, "PBE0-D3(BJ)": -13.5, "r²SCAN-D4": -12.0, "ωB97M(2)": -14.4, "CCSD(T)": -14.2}, "spread_across_methods_in_powers_of_ten": 2.8, "in_ωB97M-V": {"set_by": "the products' parting", "ΔH_kJ_per_mol": 301, "log10_of_the_prefactor_of_exp(−ΔH/RT)_per_s": 18.4}}, "300 °C": {"log10_of_the_rate_per_s": {"ωB97M-V": -9.0, "PBE0-D3(BJ)": -7.9, "r²SCAN-D4": -6.7, "ωB97M(2)": -8.7, "CCSD(T)": -8.5}, "spread_across_methods_in_powers_of_ten": 2.3, "in_ωB97M-V": {"set_by": "the products' parting", "ΔH_kJ_per_mol": 300, "log10_of_the_prefactor_of_exp(−ΔH/RT)_per_s": 18.3}}, "400 °C": {"log10_of_the_rate_per_s": {"ωB97M-V": -4.9, "PBE0-D3(BJ)": -4.0, "r²SCAN-D4": -3.0, "ωB97M(2)": -4.6, "CCSD(T)": -4.5}, "spread_across_methods_in_powers_of_ten": 2.0, "in_ωB97M-V": {"set_by": "the products' parting", "ΔH_kJ_per_mol": 299, "log10_of_the_prefactor_of_exp(−ΔH/RT)_per_s": 18.2}}}, "species": [{"species": "ZrMe(OMe)3", "name": "trimethoxo(methyl)zirconium", "formula": "C4H12O3Zr", "spin": "singlet", "starts_relaxed": {"by the learned potential": 32, "by DFT, until clearly higher": 1}, "in_PBE0-D3(BJ)": {"bonds_to_the_centre": [{"ligand": "Me", "count": 1, "distances_Å": {"Zr–C": 2.242}, "bond_order": 0.84, "relaxed_force_constant_N_per_m": 176, "ligand's_intrinsic_charge_e": -0.42}, {"ligand": "OMe", "count": 3, "distances_Å": {"Zr–O": 1.92}, "bond_order": 0.99, "relaxed_force_constant_N_per_m": 380, "ligand's_intrinsic_charge_e": -0.38}], "angles_degrees": {"C–Zr–O": [106], "O–Zr–O": [113]}, "centre's_charge_e": {"intrinsic": 1.56, "Bader": 2.53}, "dipole_moment_D": 1.97, "highest_filled_level_eV": -6.93, "orbital_gap_eV": 6.59, "zero_point_energy_kJ_per_mol": 415.6, "entropy_at_298_K_J_per_mol_K": 506, "strongest_harmonic_infrared_bands_[cm⁻¹,km/mol]": [[562, 238], [1209, 1367], [1254, 157], [3007, 358], [3075, 215]], "atoms_Å": "Zr 0.000 0.000 0.000; C -1.779 -0.377 1.312; H -1.483 -0.516 2.357; H -2.484 0.461 1.277; H -2.320 -1.277 1.000; C -1.061 0.376 -3.104; O -0.699 0.205 -1.776; H -2.150 0.333 -3.211; H -0.626 -0.407 -3.733; H -0.721 1.347 -3.480; C 1.485 2.755 1.053; O 0.808 1.604 0.677; H 1.019 3.200 1.937; H 1.470 3.498 0.249; H 2.530 2.533 1.295; C 2.017 -2.605 0.232; O 1.120 -1.547 0.191; H 1.705 -3.340 0.980; H 2.073 -3.109 -0.738; H 3.021 -2.256 0.496"}}, {"species": "Zr(OMe)3", "name": "trimethoxozirconium", "formula": "C3H9O3Zr", "spin": "doublet", "⟨S²⟩_in_ωB97M-V": 0.751, "starts_relaxed": {"by the learned potential": 32, "by DFT, until clearly higher": 1}, "in_PBE0-D3(BJ)": {"bonds_to_the_centre": [{"ligand": "OMe", "count": 3, "distances_Å": {"Zr–O": 1.922}, "bond_order": 0.99, "relaxed_force_constant_N_per_m": 376, "ligand's_intrinsic_charge_e": -0.39}], "angles_degrees": {"O–Zr–O": [120]}, "centre's_charge_e": {"intrinsic": 1.18, "Bader": 2.04}, "centre's_intrinsic_spin_population": 1.05, "dipole_moment_D": 0.02, "highest_filled_level_eV": -4.37, "orbital_gap_eV": 3.2, "zero_point_energy_kJ_per_mol": 324.6, "entropy_at_298_K_J_per_mol_K": 470, "strongest_harmonic_infrared_bands_[cm⁻¹,km/mol]": [[526, 232], [1181, 38], [1207, 1422], [3007, 354], [3076, 207]], "atoms_Å": "Zr 0.000 0.000 0.000; C -3.122 -0.926 0.592; O -1.811 -0.550 0.332; H -3.511 -0.404 1.472; H -3.182 -2.003 0.779; H -3.768 -0.691 -0.260; C 1.461 -0.836 -2.849; O 0.862 -0.477 -1.650; H 1.580 0.039 -3.496; H 0.855 -1.576 -3.383; H 2.452 -1.267 -2.674; C 1.647 1.797 2.238; O 0.945 1.039 1.312; H 1.871 1.204 3.130; H 1.061 2.669 2.547; H 2.593 2.152 1.817"}}, {"species": "Me", "name": "methyl radical", "formula": "CH3", "smiles": "[CH3]", "spin": "doublet", "⟨S²⟩_in_ωB97M-V": 0.753}], "run_times": ["search over shapes, conformers and spins, with the learned potential OrbMol-v2, 3 runs (4 to 20 atoms): 14 to 120 s each on 4 vCPUs (AMD EPYC).", "PBE0-D3(BJ) relaxations and vibrations, in the DFT code, 2 runs (16 to 20 atoms): 177 to 295 s each on 8 vCPUs (AMD EPYC).", "single points in four functionals, with PBE0's charges and bond orders, in the DFT code, 2 runs (16 to 20 atoms): 113 to 196 s each on 8 vCPUs (AMD EPYC).", "PBE0-D3(BJ) relaxations and vibrations, in the DFT code (4 atoms): 14 s on 4 vCPUs (Intel Xeon).", "single points in four functionals, with PBE0's charges and bond orders, in the DFT code (4 atoms): 15 s on 4 vCPUs (AMD EPYC).", "PBE0 single points without and with spin–orbit coupling, in the DFT code (20 atoms): 18 s on 8 vCPUs (AMD EPYC).", "CCSD(T) in a triple-zeta basis, and MP2 in a quadruple-zeta one, in the DFT code, 2 runs (16 to 20 atoms): 387 to 980 s each on 32 vCPUs (AMD EPYC).", "PBE0 single points without and with spin–orbit coupling, in the DFT code, 2 runs (4 to 16 atoms): 3 to 193 s each on 4 vCPUs (AMD EPYC).", "CCSD(T) in a triple-zeta basis, and MP2 in a quadruple-zeta one, in the DFT code, in which at least one calculation stopped for want of memory (16 atoms): 143 s on 16 vCPUs (AMD EPYC).", "CCSD(T) in a triple-zeta basis, and MP2 in a quadruple-zeta one, in the DFT code (4 atoms): 4 s on 4 vCPUs (AMD EPYC).", "PBE0-D3(BJ) single points of the two unrelaxed fragments, in the DFT code (16 atoms): 19 s on 4 vCPUs (AMD EPYC)."]}